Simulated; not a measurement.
{"formula": "Tl2PbMo2O8", "space_group": "R-3m", "property": "band gap under pressure", "method": {"name": "r²SCAN, from cells of slightly less and more volume with the shape and atoms relaxed, at 0 K", "program": "dft", "known_error": "In our tests of r²SCAN on nine mostly stiff crystals without moments, the gap's dE/d ln V was on average 1.0 eV from the measured one and its dE/dP 7 meV per GPa, though a soft crystal's error per GPa can be many times that."}, "notes": ["The slopes leave out spin–orbit coupling, which can change them.", "The remaining notes are on the crystal's structure and ground state.", "In a wide-gap oxide of Ti, V, Nb, Ta, Mo or W, the gap in r²SCAN is typically 0 to 15% below the measured edge of absorption, by our tests.", "With spin–orbit coupling a gap in r²SCAN is usually too narrow, so it needn't be nearer the real one than the gap without."], "caution": "Some of these results are doubtful; see the notes after them.", "structure": {"cell": {"a": 6.05, "c": 21.601}, "sites": [["Tl", "6c", 0, 0, 0.1922], ["Pb", "3a", 0, 0, 0], ["Mo", "6c", 0, 0, 0.3948], ["O", "6c", 0, 0, 0.314], ["O", "18h", 0.1612, 0.8388, 0.5794]], "relaxed_in": "r²SCAN", "starting_structure": "a calculated one from the Materials Cloud three-dimensional crystals database, as copied in the data set Massive Atomic Diversity"}, "values": {"gap_slope_with_pressure_meV_per_GPa": null, "gap_slope_with_log_volume_eV": null, "least_direct_gap_slope_with_log_volume_eV": null, "hydrostatic_bulk_modulus_GPa": 41.3}, "ground_state": {"method": "r²SCAN", "program": "dft", "energy_above_hull_meV_per_atom": 25, "band_gap_eV": 3.6, "band_gap_with_spin_orbit_eV": 3.19, "magnetic_order": "none"}, "notes_on_the_results": {"notes": ["With 2% less and more volume (steps of 0.02 in ln V), and the shape and atoms relaxed, the pressure changes by +0.88 and −0.77 GPa, which is a bulk modulus of 41.3 GPa. Each 1% of volume changes a by 0.42% and c by 0.16%.", "The r²SCAN gap changes by −76 meV when squeezed and by +22 meV when stretched. Those make no single slope. The squeezed side alone gives a dE/d ln V of 3.78 eV and the stretched side 1.12, and neither counts as a result.", "The least direct gap changes by −27 meV when squeezed and by +19 meV when stretched. Those make no single slope. The squeezed side alone gives a dE/d ln V of 1.35 eV and the stretched side 0.94, and neither counts as a result.", "In this method a strain lowers the structure's energy, so it is mechanically unstable, and these results are for it with its symmetry kept."]}, "run_times": {"this_property": ["r²SCAN relaxation in a fixed cell, 7 runs (13 atoms, 196 k-points): from 5 s (1 step) to 17 s (6 steps) on 16 vCPUs (AMD EPYC), summing to 67 s.", "r²SCAN single point with band energies, 3 runs (13 atoms, 50 k-points): from 9 s (bands at 27 k-points) to 9 s (bands at 26 k-points) on 4 vCPUs (AMD EPYC), summing to 27 s.", "Together these used 20 vCPU-minutes."]}}